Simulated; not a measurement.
{"step": "CH3C(CH2)CH2* → CH3C(CH)CH2* + H*", "face": "Mo(321)", "about": "Part of a network of reactions for the thermal atomic layer deposition of Mo on itself. The slab was cut from the crystal at rev-vdW-DF2's lattice (a = 3.149 Å), and is 8.2 Å thick, with its lowest 45% of atoms held. It has narrow (110) terraces, between close-packed steps. In rev-vdW-DF2's tests of this slab with Cl, CO and an adatom, a finer k-mesh than the energies' moved an energy of adsorption by up to 0.02 eV (0.9%), a wider cell (where the site was the same) by 0.010 eV (0.5%), and more held layers by 0.007 eV (0.4%), where the percentages are of those energies' mean size.", "method": "Plane-wave PAW DFT in our DFT code. rev-vdW-DF2 made the structures and vibrations, from starts that learned potentials proposed, and r²SCAN+rVV10, optB88-vdW and RPBE are single points on those structures. optB88-vdW is close kin to rev-vdW-DF2, so their agreement shows little, and RPBE has no dispersion, so it binds large fragments too weakly. A star marks what is adsorbed. Each fragment is alone in its cell on a clean face, where a film that grows is crowded and rough. Energies are electronic, with no zero-point energy unless they say so. The slab is Mo66, with its lowest 30 atoms held, in a cell of 1.11 nm² by 25 Å, with a dipole correction. Its k-mesh is 2×2 shifted for structures and 3×3 for energies, which are extrapolated from a Gaussian smearing of 0.2 eV. Each energy had a search for lower electronic states. rev-vdW-DF2's also tested for a magnet, and the other methods have spin only where it found one. Wavenumbers are with the slab held still, so by the reduced mass the stretch of a bond to one of its atoms is too low, by up to about half where that atom is much the lighter. Reactants and products are each at their lowest found, and apart, from runs that aren't among those timed here. Atoms count as bonded within 1.22 times the sum of their covalent radii plus 0.1 Å, and hollows of different stacking aren't told apart.", "search": "The learned potential PET-MAD began 18 scans and 40 guesses with the bonds half made, and refined the lowest, which it also tried at 24 other places. Another learned potential climbed from 32 copies of the lowest tops. DFT tried 4 of the lowest paths, and a lower one may exist. Moves between sites and conformers are taken to be faster than the step. One calculator jumped between all these structures, which is the likely cause of any warning on its trajectory's energy.", "known_errors": ["Against 15 barriers of small molecules on Ru, Rh, Ir and NiAl, derived from measurements (three are those of functionals that match molecular beams, one of them RPBE), the mean absolute error was 0.41 eV (46% of the mean size) in rev-vdW-DF2, 0.50 (55%) in r²SCAN+rVV10, 0.35 (39%) in optB88-vdW and 0.16 (18%) in RPBE. On average rev-vdW-DF2 put the 7 from the gas 0.56 eV (77%) too low, the 5 splittings on the surface 0.29 eV (31%) too low and the 3 recombinations 0.28 eV (22%) too high. In rev-vdW-DF2, 29 differences between them of over 0.2 eV (0.87 on average) were 58% off, and 86% had the right sign. So rev-vdW-DF2 missed our pass mark (0.2 eV and 25%, with differences under 50% off and 85% right in sign). RPBE met it. Trends between faces are barely tested. No measured case had a halogen, a precursor or a large ligand, or was on Mo or a silicide.", "A random 162 steps were searched again on PET-MAD alone, about three times as hard and from another seed. In rev-vdW-DF2 its top was over 0.1 eV lower (about 14% of a typical barrier) in 24, and that much higher in 11. Only 10 of the lower ones were converged saddles that lead to the products, and those were at most 0.5 eV lower.", "As a test of the program alone, VASP made r²SCAN+rVV10 single points on the same structures for 1099 steps of smaller fragments without spin. Its barriers differed from our DFT code's by a mean 0.004 eV (0.6% of their mean size), and by at most 0.03."], "outcome": "The top is a saddle that was converged on DFT's forces, with a negative curvature along its mode. DFT relaxations from its two sides gave the structures before and after it. Those could stop at 0.05 eV/Å, so either may be a shelf and no true minimum.", "top_above_the_reactants_eV": {"rev-vdW-DF2": 0.84, "r²SCAN+rVV10": 0.89, "optB88-vdW": 0.97, "RPBE": 1.05, "range": "0.21 eV, 22% of their mean size (0.13 eV without RPBE)"}, "reaction_energy_eV": {"rev-vdW-DF2": -0.3, "r²SCAN+rVV10": -0.35, "optB88-vdW": -0.25, "RPBE": -0.21, "range": "0.14 eV, 50% of their mean size (0.10 eV without RPBE)", "signs": "agree"}, "rates": {"about": "By transition-state theory, at kT/h over the highest in free energy of the top and the two sides, with no tunnelling, diffusion or count of equivalent paths. Where two fragments meet, a constant is per site, and is to be multiplied by both coverages. The adsorbate's atoms vibrate harmonically on a rigid slab, with imaginary modes and those under 50 cm⁻¹ raised to that, which understates the entropy of what is loosely bound.", "°C": [200, 300, 400], "forward": {"rev-vdW-DF2_zero_point_change_to_the_top_eV": -0.18, "rev-vdW-DF2_prefactor_over_the_top_at_300_°C_per_s": "3.5e+12", "log10_rate_constant_per_s": {"rev-vdW-DF2": [5.5, 6.7, 7.6], "r²SCAN+rVV10": [4.9, 6.3, 7.3], "optB88-vdW": [4.0, 5.6, 6.7], "RPBE": [3.2, 4.9, 6.1], "range": [2.3, 1.8, 1.5], "range_without_RPBE": [1.5, 1.1, 0.9]}}, "backward": {"rev-vdW-DF2_zero_point_change_to_the_top_eV": -0.04, "rev-vdW-DF2_prefactor_over_the_top_at_300_°C_per_s": "9.2e+12", "log10_rate_constant_per_s": {"rev-vdW-DF2": [1.2, 3.3, 4.8], "r²SCAN+rVV10": [0.2, 2.4, 4.0], "optB88-vdW": [0.4, 2.6, 4.2], "RPBE": [-0.1, 2.2, 3.9], "range": [1.3, 1.1, 0.9], "range_without_RPBE": [1.0, 0.9, 0.8]}}}, "in_rev-vdW-DF2": {"apart": {"CH3C(CH2)CH2*": "C to 2 Mo (×2); C to 1 Mo", "CH3C(CH)CH2*": "C to 2 Mo; C to 1 Mo; C to 3 Mo; H to 1 Mo", "H*": "H to 2 Mo"}, "along_the_path": {"before": {"eV_against_the_top_on_the_structures_mesh": -0.8, "parting_C5–H6_Å": 1.1, "bonded": "C to 2 Mo (×2); C to 1 Mo"}, "top": {"eV_against_the_top_on_the_structures_mesh": 0.0, "parting_C5–H6_Å": 1.5, "bonded": "C to 2 Mo; C to 1 Mo; C to 3 Mo; H to 2 Mo"}, "after": {"eV_against_the_top_on_the_structures_mesh": -0.36, "parting_C5–H6_Å": 2.22, "bonded": "C to 2 Mo; C to 1 Mo; C to 3 Mo; H to 3 Mo; H to 1 Mo"}}, "at_the_top": {"bonds_to_the_slab_Å": {"C1–Mo(s)": [2.33, 2.45], "C4–Mo(s)": [2.24], "C5–Mo(s)": [2.2, 2.3, 2.43], "H6–Mo(s)": [1.89, 2.17]}, "own_bonds_Å": {"C1–C4": 1.45, "C4–C5": 1.44, "C4–C8": 1.51}, "bader_charge_e": -1.04, "bader_charges_e": {"C1": -0.36, "C4": -0.11, "C5": -0.52, "C8": 0.03}, "work_function_eV": {"clean": 4.45, "with_it": 3.97}, "d_band_centre_of_the_bonded_atoms_when_clean_eV": -0.18, "largest_move_of_a_slab_atom_Å": 0.21, "wavenumbers_cm-1": "894i 97 136 143 170 231 323 394 454 498 529 615 654 806 867 939 984 1003 1021 1061 1239 1293 1352 1368 1372 1422 1435 2627 2742 2923 2987 2993 3014", "structure_Å": "C1 0.00 0.00 1.77; H2 -0.66 0.05 2.65; H3 0.26 1.01 1.36; C4 1.12 -0.90 1.97; C5 2.10 -1.20 0.94; H6 2.92 -0.08 0.37; H7 2.94 -1.82 1.36; C8 1.22 -1.62 3.29; H9 1.89 -2.49 3.24; H10 1.60 -0.93 4.06; H11 0.23 -1.97 3.63; Mo(s) 0.10 -1.63 0.11; Mo(s) -1.71 0.35 0.06; Mo(s) 2.29 -0.70 -1.29; Mo(s) 2.30 -3.43 0.01; Mo(s) 3.26 1.75 -0.74"}}, "run_times": ["a search for a fragment's poses with the learned potential PET-MAD (77 atoms): 494 s on 16 vCPUs (Intel Xeon).", "a search for a step's saddles with the learned potential PET-MAD (77 atoms): 643 s on 16 vCPUs (AMD EPYC).", "rev-vdW-DF2 search for a saddle and its ends in our DFT code, with the learned potential PET-MAD choosing the steps, 2 runs (77 atoms): 396 to 665 s each on 16 vCPUs (AMD EPYC).", "rev-vdW-DF2 relaxation of a slab in our DFT code (66 atoms): 29 s on 16 vCPUs (AMD EPYC).", "rev-vdW-DF2 single point on a slab in our DFT code, with a search for lower electronic states, 3 runs (66 to 77 atoms): 16 to 1,189 s each on 16 vCPUs (AMD EPYC, Intel Xeon).", "r²SCAN+rVV10 single point on a slab in our DFT code, with a search for lower electronic states, 2 runs (66 to 77 atoms): 117 to 212 s each on 16 vCPUs (AMD EPYC).", "optB88-vdW single point on a slab in our DFT code, with a search for lower electronic states, 2 runs (66 to 77 atoms): 36 to 88 s each on 16 vCPUs (AMD EPYC).", "RPBE single point on a slab in our DFT code, with a search for lower electronic states, 2 runs (66 to 77 atoms): 34 to 95 s each on 16 vCPUs (AMD EPYC, Intel Xeon).", "searches for saddles and their ends with a learned potential, and not DFT (77 atoms): 15 s on one shared H100.", "rev-vdW-DF2 force constants of an adsorbate by finite differences in our DFT code, 2 runs (77 atoms): 506 to 519 s each on 16 vCPUs (AMD EPYC)."]}